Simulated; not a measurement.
{"subject": "A step of wet etching: the Si–O bond of Si(NH₂)₂(OH)–OSiH₃, attacked in water by F⁻ with NH₄⁺, with 3 further water molecules", "context": "The cluster is a free molecule that stands for one site of silicon oxynitride, with no lattice to hold it. The etchant is met in ammonium fluoride. Clusters and etchants are crossed systematically, so this needn't be a workable etch, and one step's rate isn't a film's etch rate.", "cluster_smiles": "N[Si:1](N)(O)[O:2][SiH3]", "etchant_smiles": "[F-:3].[NH4+]", "numbered_atoms": "1 is the centre, 2 leaves it, and 3 or an atom like it attacks. Protons on N, O, S and halogens are free to move, so the names are of the starting forms.", "total_charge": 0, "method": {"search": "A learned potential (OrbMol-v2), with a correction for the solvent that we fitted to DFT, searched at random for the complexes, intermediates and saddles, with protons passing directly or by way of the other molecules. It kept only paths on which the named etchant breaks the named bond, though a water may bind the centre too, and which leave the cluster's other bonds whole. So an attack by another of the molecules, on another bond or on a capping group may be faster. Most of that search ran on a quicker network that we taught to copy the potential, which then refined the lowest. All structures are closed shells, so no path by way of radicals, or of the solid's own electrons and holes, was searched.", "structures_and_vibrations": "B3LYP-D4 in PySCF, in a C-PCM continuum of water with SMD's radii (but at least 2 Å for metals), then converged the lowest candidates, followed each saddle downhill to both its ends by relaxations in short steps, and gave the vibrations, by differences of its forces. Its basis is def2-SVP on H to F, and def2-TZVP on heavier atoms without the main groups' f functions, with diffuse functions on N, chalcogens and halogens. Every structure, vibration and energy here is from DFT or beyond. ", "energies": "Final energies are single points by PySCF, in the def2-TZVPD basis with density fitting, in SMD's continuum of water at 25 °C, with SMD18's radii for Br and I and at least 2 Å for each metal. Elements past Kr have def2's scalar-relativistic core potentials, and there is no other relativity, no spin–orbit coupling and no counterpoise correction. The second continuum is C-PCM, with 1.2 times the van der Waals radii (1.32 Å for H, and at least 2.4 Å for metals) and no surface tensions. The values in a vacuum are on the same structures. There most ions with two or more negative charges don't bind their last electrons, which only the basis holds in. CCSD(T) is a composite estimate of its basis limit in a vacuum, with ωB97M-V's solvation energy added: Hartree–Fock in quadruple zeta, MP2's correlation extrapolated from triple and quadruple zeta (both by PySCF), and Psi4's DLPNO-CCSD(T) less its local MP2 in triple zeta, with its normal cut-offs, but for a tight one on pairs and looser ones on triples. The bases are jun-cc-pV(n+d)Z for H, B to F and Al to Cl, cc-pwCVnZ for the d block, and aug-cc-pwCVnZ less its highest diffuse shell for the heavier p block, with core potentials from Cu on. The d block's outer cores and the heavier p block's d shells are correlated, and other cores are frozen. On 14 small reactions of ours, the local approximation was 0.014 eV (0.6% of their mean size) from canonical CCSD(T) on average, and at most 0.04 eV (3%), and bound every complex a little too weakly.", "charges_and_bond_orders": "Charges, Wiberg's bond orders (both in intrinsic atomic orbitals) and frontier levels are ωB97M-V's in SMD. Atoms are numbered by their lines in that point's own structure, and angles are in degrees.", "free_energies": "A free energy adds to each method's energy the zero-point and thermal terms of a rigid rotor and harmonic oscillator, with Grimme's free-rotor entropy for soft modes, at 1 mol/L. Each state is the lowest arrangement that was found for it, with no symmetry number or entropy of conformers, so values are for one bond. Changes of conformer and of hydrogen bonds, the moves of protons away from an intermediate's centre or within the reactants' and products' complexes, and a metal's uptake of water are all taken to be fast.", "barriers_and_rates": "The barrier is the largest rise in free energy along the path, from the separate reactants, their complex, or any intermediate that is reached before that rise's top. B3LYP-D4, with estimated thermal terms, judges which minima off the path are so reached. But where such a minimum seemed deep enough to raise the barrier, and its way in lay within about 30 kJ/mol of that top, ωB97M-V at 25 °C settles it for all methods. Every method's barrier is along the path that is lowest by ωB97M-V, which needn't be its own lowest. Rates are Eyring's, with no tunnelling or recrossing. The continuum is that of pure water at 25 °C at every temperature, which is a rough stand-in for a hot or concentrated bath, and its own entropy is counted in the energy. Bringing molecules together costs a gas's entropy here, so a barrier from the separate reactants probably grows too fast with temperature, by roughly 15 kJ/mol in 100 K, and these rates give no reliable activation energy."}, "known_errors": "These calculations missed their check against measurements, in every method. On 31 measured rates of molecules in water, ωB97M-V's barriers are 13 kJ/mol (17%) off on average, which is over a hundredfold in rate. It orders 49 of 53 clearly different pairs of molecules' rates rightly, but its differences are about as far off as the measured ones are large. Against 19 etch rates of Si, Ge and their compounds, each taken as one site's barrier, it's 27 kJ/mol (30%) off, and orders only 16 of 21 clear pairs rightly, so it doesn't predict selectivities. Its 22 activation energies are 30 kJ/mol (51%) too low on average. No molecule tested an oxidation, fluoride's attack on Si, or any bond of Si or Ge but Si–O, and nothing tested HfO₂, ZrO₂, a low-k film or any III–V compound but AlN. For Si–O bonds, ωB97M-V's barriers are 13 kJ/mol (19%) too high on average for four methylsiloxanes with H₃O⁺ and OH⁻, but 30 (30%) too low against six etch rates of silica. In our own tests, three new searches in place of the one, with an earlier and less thorough way of following them up, moved 102 barriers by 4 kJ/mol (6%) on average, 13 of them by over 10, and by at most 26. Converging and vibrating the structures again in a triple-zeta basis on every atom moved 21 smaller cases' barriers by 1.2 kJ/mol (1.4%) on average, and by at most 4. The forces leave out the grid's response. Adding it, on a finer grid, moved 34 structures' free energies by 0.3 kJ/mol on average (0.4% of a typical barrier), and by at most 3.", "separate_reactants": {"about": "The zero of every level is the cluster alone at 1 mol/L, and the etchant together with its waters at 1 mol/L, each in the continuum. That leaves out the coming together of F⁻ and NH₄⁺ from a dilute bath, whose free energy is −6 kJ/mol by ωB97M-V at 1 mol/L, from three waters round each. The etchant's waters are arranged as in a further search, for forms with fewer hydrogen bonds, whose softer vibrations lower the free energy. ", "cluster": {"centre": "Si2", "centre's_charge": 1.85, "centre's_neighbours": [{"atoms": "Si2–O5", "group": "O(Si), which leaves", "length_ang": 1.643, "bond_order": 0.69, "charge": -1.02, "hydrogen_bonds_accepted": 0}, {"atoms": "Si2–N1", "group": "NH₂", "length_ang": 1.702, "bond_order": 0.82, "charge": -1.06, "hydrogen_bonds_accepted": 0, "angle_from_the_leaving_atom": 107}, {"atoms": "Si2–N3", "group": "NH₂", "length_ang": 1.7, "bond_order": 0.83, "charge": -1.06, "hydrogen_bonds_accepted": 0, "angle_from_the_leaving_atom": 117}, {"atoms": "Si2–O4", "group": "OH", "length_ang": 1.658, "bond_order": 0.72, "charge": -0.92, "hydrogen_bonds_accepted": 0, "angle_from_the_leaving_atom": 101}], "highest_filled_eV": -9.888, "lowest_empty_eV": 0.752}, "etchant_with_its_waters": {"molecules": "F⁻ + NH₄⁺ + 3 H₂O", "highest_filled_eV": -11.274, "imaginary_modes_counted_as_real_per_cm": ["50i", "33i", "23i", "15i"]}}, "mechanism": "associative: the centre takes a new group, and the bond breaks afterwards", "lowest_path_found": [{"point": "the reactants' complex", "molecules": "Si₂H₈N₂O₂ + F⁻ + NH₄⁺ + 3 H₂O", "free_energy_at_25_C_kJ_per_mol": {"ωB97M-V": 30.4, "PBE0-D3(BJ)": 18.9, "r²SCAN-D4": 20.3, "LC-ωPBE-D3(BJ)": 32.5, "ωB97M-V in C-PCM": 22.6}, "energy_without_thermal_terms_by_ωB97M-V_kJ_per_mol": -54.6, "centre": "Si2", "centre's_charge": 1.85, "centre's_neighbours": [{"atoms": "Si2–O5", "group": "O(Si), which leaves", "length_ang": 1.64, "bond_order": 0.71, "charge": -1.02, "hydrogen_bonds_accepted": 0}, {"atoms": "Si2–N1", "group": "NH₂", "length_ang": 1.726, "bond_order": 0.75, "charge": -1.03, "hydrogen_bonds_accepted": 1, "angle_from_the_leaving_atom": 106}, {"atoms": "Si2–N3", "group": "NH₂", "length_ang": 1.722, "bond_order": 0.78, "charge": -1.03, "hydrogen_bonds_accepted": 1, "angle_from_the_leaving_atom": 114}, {"atoms": "Si2–O4", "group": "OH", "length_ang": 1.629, "bond_order": 0.79, "charge": -0.95, "hydrogen_bonds_accepted": 0, "angle_from_the_leaving_atom": 106}]}, {"point": "saddle 1", "what": "Between the two ends of its descents, Si2–O9 forms and H15 moves from O9 to N8.", "unstable_mode_per_cm": "60i", "that_mode_mostly_changes": ["Si2–O9"], "free_energy_at_25_C_kJ_per_mol": {"ωB97M-V": 71.5, "PBE0-D3(BJ)": 69.1, "r²SCAN-D4": 65.5, "LC-ωPBE-D3(BJ)": 74.8, "ωB97M-V in C-PCM": 66.0}, "energy_without_thermal_terms_by_ωB97M-V_kJ_per_mol": 1.3, "centre": "Si2", "centre's_charge": 1.86, "centre's_neighbours": [{"atoms": "Si2–O5", "group": "O(Si), which leaves", "length_ang": 1.621, "bond_order": 0.74, "charge": -1.01, "hydrogen_bonds_accepted": 0}, {"atoms": "Si2–N1", "group": "NH₃", "length_ang": 1.859, "bond_order": 0.52, "charge": -0.78, "hydrogen_bonds_accepted": 0, "angle_from_the_leaving_atom": 99}, {"atoms": "Si2–N3", "group": "NH₂", "length_ang": 1.686, "bond_order": 0.87, "charge": -1.05, "hydrogen_bonds_accepted": 0, "angle_from_the_leaving_atom": 120}, {"atoms": "Si2–O4", "group": "OH", "length_ang": 1.602, "bond_order": 0.84, "charge": -0.94, "hydrogen_bonds_accepted": 1, "angle_from_the_leaving_atom": 111}, {"atoms": "Si2–O9", "group": "OH₂", "length_ang": 2.966, "bond_order": 0.06, "charge": -0.84, "hydrogen_bonds_accepted": 0, "angle_from_the_leaving_atom": 79}]}, {"point": "intermediate 1", "what": "an adduct", "molecules": "Si₂H₁₀N₂O₃ + F⁻ + NH₄⁺ + 2 H₂O", "free_energy_at_25_C_kJ_per_mol": {"ωB97M-V": 13.2, "PBE0-D3(BJ)": 10.0, "r²SCAN-D4": 4.7, "LC-ωPBE-D3(BJ)": 14.9, "ωB97M-V in C-PCM": 6.2}, "energy_without_thermal_terms_by_ωB97M-V_kJ_per_mol": -74.1, "centre": "Si2", "centre's_charge": 1.79, "centre's_neighbours": [{"atoms": "Si2–O5", "group": "O(Si), which leaves", "length_ang": 1.741, "bond_order": 0.57, "charge": -1.04, "hydrogen_bonds_accepted": 0}, {"atoms": "Si2–N1", "group": "NH₂", "length_ang": 1.718, "bond_order": 0.82, "charge": -1.04, "hydrogen_bonds_accepted": 0, "angle_from_the_leaving_atom": 93}, {"atoms": "Si2–N3", "group": "NH₃", "length_ang": 2.028, "bond_order": 0.4, "charge": -0.77, "hydrogen_bonds_accepted": 0, "angle_from_the_leaving_atom": 176}, {"atoms": "Si2–O4", "group": "OH", "length_ang": 1.672, "bond_order": 0.7, "charge": -0.94, "hydrogen_bonds_accepted": 0, "angle_from_the_leaving_atom": 93}, {"atoms": "Si2–O9", "group": "OH", "length_ang": 1.705, "bond_order": 0.64, "charge": -0.9, "hydrogen_bonds_accepted": 1, "angle_from_the_leaving_atom": 92}]}, {"point": "saddle 2", "what": "Between the two ends of its descents, H15 moves from N8 to N3.", "unstable_mode_per_cm": "974i", "that_mode_mostly_changes": ["N8–H15", "N3–H15"], "free_energy_at_25_C_kJ_per_mol": {"ωB97M-V": 43.7, "PBE0-D3(BJ)": 34.9, "r²SCAN-D4": 25.1, "LC-ωPBE-D3(BJ)": 41.7, "ωB97M-V in C-PCM": 43.1}, "energy_without_thermal_terms_by_ωB97M-V_kJ_per_mol": -42.5, "centre": "Si2", "centre's_charge": 1.83, "centre's_neighbours": [{"atoms": "Si2–O5", "group": "O(Si), which leaves", "length_ang": 1.665, "bond_order": 0.69, "charge": -1.01, "hydrogen_bonds_accepted": 0}, {"atoms": "Si2–N1", "group": "NH₃", "length_ang": 2.019, "bond_order": 0.4, "charge": -0.77, "hydrogen_bonds_accepted": 0, "angle_from_the_leaving_atom": 85}, {"atoms": "Si2–N3", "group": "NH₃", "length_ang": 1.812, "bond_order": 0.6, "charge": -0.87, "hydrogen_bonds_accepted": 0, "angle_from_the_leaving_atom": 121}, {"atoms": "Si2–O4", "group": "OH", "length_ang": 1.656, "bond_order": 0.74, "charge": -0.94, "hydrogen_bonds_accepted": 1, "angle_from_the_leaving_atom": 119}, {"atoms": "Si2–O9", "group": "OH", "length_ang": 1.727, "bond_order": 0.62, "charge": -0.93, "hydrogen_bonds_accepted": 0, "angle_from_the_leaving_atom": 97}], "other_changing_bonds": [{"atoms": "N3–H15", "length_ang": 1.244, "bond_order": 0.49}, {"atoms": "N8–H15", "length_ang": 1.378, "bond_order": 0.38}]}, {"point": "intermediate 2", "what": "an adduct", "molecules": "Si₂H₁₁N₂O₃⁺ + F⁻ + NH₃ + 2 H₂O", "free_energy_at_25_C_kJ_per_mol": {"ωB97M-V": 8.2, "PBE0-D3(BJ)": 1.7, "r²SCAN-D4": -3.7, "LC-ωPBE-D3(BJ)": 6.7, "ωB97M-V in C-PCM": 2.3}, "energy_without_thermal_terms_by_ωB97M-V_kJ_per_mol": -83.7, "centre": "Si2", "centre's_charge": 1.84, "centre's_neighbours": [{"atoms": "Si2–O5", "group": "O(Si), which leaves", "length_ang": 1.656, "bond_order": 0.66, "charge": -1.03, "hydrogen_bonds_accepted": 0}, {"atoms": "Si2–N1", "group": "NH₃", "length_ang": 1.967, "bond_order": 0.43, "charge": -0.76, "hydrogen_bonds_accepted": 0, "angle_from_the_leaving_atom": 89}, {"atoms": "Si2–N3", "group": "NH₃", "length_ang": 1.951, "bond_order": 0.46, "charge": -0.78, "hydrogen_bonds_accepted": 0, "angle_from_the_leaving_atom": 90}, {"atoms": "Si2–O4", "group": "OH", "length_ang": 1.658, "bond_order": 0.72, "charge": -0.91, "hydrogen_bonds_accepted": 1, "angle_from_the_leaving_atom": 118}, {"atoms": "Si2–O10", "group": "OH", "length_ang": 1.637, "bond_order": 0.79, "charge": -0.95, "hydrogen_bonds_accepted": 0, "angle_from_the_leaving_atom": 119}]}, {"point": "saddle 3", "what": "Between the two ends of its descents, Si2–F7 forms.", "unstable_mode_per_cm": "149i", "that_mode_mostly_changes": ["Si2–F7"], "free_energy_at_25_C_kJ_per_mol": {"ωB97M-V": 37.5, "PBE0-D3(BJ)": 39.2, "r²SCAN-D4": 30.9, "LC-ωPBE-D3(BJ)": 39.7, "ωB97M-V in C-PCM": 36.1}, "energy_without_thermal_terms_by_ωB97M-V_kJ_per_mol": -51.9, "centre": "Si2", "centre's_charge": 1.83, "centre's_neighbours": [{"atoms": "Si2–O5", "group": "O(Si), which leaves", "length_ang": 1.669, "bond_order": 0.65, "charge": -1.03, "hydrogen_bonds_accepted": 0}, {"atoms": "Si2–N1", "group": "NH₃", "length_ang": 1.946, "bond_order": 0.45, "charge": -0.76, "hydrogen_bonds_accepted": 0, "angle_from_the_leaving_atom": 95}, {"atoms": "Si2–N3", "group": "NH₃", "length_ang": 1.953, "bond_order": 0.45, "charge": -0.75, "hydrogen_bonds_accepted": 0, "angle_from_the_leaving_atom": 95}, {"atoms": "Si2–O4", "group": "OH", "length_ang": 1.688, "bond_order": 0.68, "charge": -0.95, "hydrogen_bonds_accepted": 0, "angle_from_the_leaving_atom": 101}, {"atoms": "Si2–F7", "group": "F", "length_ang": 2.497, "bond_order": 0.13, "charge": -0.74, "hydrogen_bonds_accepted": 1, "angle_from_the_leaving_atom": 170}, {"atoms": "Si2–O10", "group": "OH", "length_ang": 1.671, "bond_order": 0.71, "charge": -0.91, "hydrogen_bonds_accepted": 1, "angle_from_the_leaving_atom": 107}]}, {"point": "intermediate 3", "what": "an adduct", "molecules": "Si₂H₁₁N₂O₃F + NH₃ + 2 H₂O", "free_energy_at_25_C_kJ_per_mol": {"ωB97M-V": -21.3, "PBE0-D3(BJ)": -13.6, "r²SCAN-D4": -25.5, "LC-ωPBE-D3(BJ)": -15.7, "ωB97M-V in C-PCM": -20.1}, "energy_without_thermal_terms_by_ωB97M-V_kJ_per_mol": -116.4, "centre": "Si2", "centre's_charge": 1.82, "centre's_neighbours": [{"atoms": "Si2–O5", "group": "O(Si), which leaves", "length_ang": 1.731, "bond_order": 0.57, "charge": -1.04, "hydrogen_bonds_accepted": 0}, {"atoms": "Si2–N1", "group": "NH₃", "length_ang": 1.961, "bond_order": 0.43, "charge": -0.75, "hydrogen_bonds_accepted": 0, "angle_from_the_leaving_atom": 91}, {"atoms": "Si2–N3", "group": "NH₃", "length_ang": 1.969, "bond_order": 0.43, "charge": -0.75, "hydrogen_bonds_accepted": 0, "angle_from_the_leaving_atom": 92}, {"atoms": "Si2–O4", "group": "OH", "length_ang": 1.742, "bond_order": 0.6, "charge": -0.96, "hydrogen_bonds_accepted": 0, "angle_from_the_leaving_atom": 89}, {"atoms": "Si2–F7", "group": "F", "length_ang": 1.761, "bond_order": 0.45, "charge": -0.63, "hydrogen_bonds_accepted": 1, "angle_from_the_leaving_atom": 178}, {"atoms": "Si2–O10", "group": "OH", "length_ang": 1.737, "bond_order": 0.59, "charge": -0.91, "hydrogen_bonds_accepted": 1, "angle_from_the_leaving_atom": 93}]}, {"point": "saddle 4", "what": "Between the two ends of its descents, Si2–O5 breaks.", "unstable_mode_per_cm": "150i", "that_mode_mostly_changes": ["Si2–O5"], "free_energy_at_25_C_kJ_per_mol": {"ωB97M-V": 46.5, "PBE0-D3(BJ)": 45.9, "r²SCAN-D4": 34.5, "LC-ωPBE-D3(BJ)": 52.4, "ωB97M-V in C-PCM": 44.5}, "energy_without_thermal_terms_by_ωB97M-V_kJ_per_mol": -37.3, "centre": "Si2", "centre's_charge": 1.87, "centre's_neighbours": [{"atoms": "Si2–O5", "group": "O(Si), which leaves", "length_ang": 2.627, "bond_order": 0.12, "charge": -1.09, "hydrogen_bonds_accepted": 1}, {"atoms": "Si2–N1", "group": "NH₃", "length_ang": 1.927, "bond_order": 0.48, "charge": -0.76, "hydrogen_bonds_accepted": 0, "angle_from_the_leaving_atom": 88}, {"atoms": "Si2–N3", "group": "NH₃", "length_ang": 1.931, "bond_order": 0.47, "charge": -0.75, "hydrogen_bonds_accepted": 0, "angle_from_the_leaving_atom": 83}, {"atoms": "Si2–O4", "group": "OH", "length_ang": 1.678, "bond_order": 0.68, "charge": -0.95, "hydrogen_bonds_accepted": 0, "angle_from_the_leaving_atom": 70}, {"atoms": "Si2–F7", "group": "F", "length_ang": 1.663, "bond_order": 0.55, "charge": -0.61, "hydrogen_bonds_accepted": 0, "angle_from_the_leaving_atom": 77}, {"atoms": "Si2–O10", "group": "OH", "length_ang": 1.65, "bond_order": 0.73, "charge": -0.92, "hydrogen_bonds_accepted": 1, "angle_from_the_leaving_atom": 174}]}, {"point": "the products' complex", "molecules": "SiH₇N₂O₂F + SiH₃O⁻ + NH₄⁺ + 2 H₂O", "free_energy_at_25_C_kJ_per_mol": {"ωB97M-V": 16.1, "PBE0-D3(BJ)": 8.5, "r²SCAN-D4": 2.7, "LC-ωPBE-D3(BJ)": 16.8, "ωB97M-V in C-PCM": 12.8}, "energy_without_thermal_terms_by_ωB97M-V_kJ_per_mol": -70.7, "centre": "Si2", "centre's_charge": 1.86, "centre's_neighbours": [{"atoms": "Si2–O5", "group": "O(Si), which leaves", "length_ang": 4.689, "bond_order": 0, "charge": -1.04, "hydrogen_bonds_accepted": 3}, {"atoms": "Si2–N1", "group": "NH₃", "length_ang": 1.952, "bond_order": 0.43, "charge": -0.78, "hydrogen_bonds_accepted": 0}, {"atoms": "Si2–N3", "group": "NH₂", "length_ang": 1.741, "bond_order": 0.74, "charge": -1.03, "hydrogen_bonds_accepted": 1}, {"atoms": "Si2–O4", "group": "OH", "length_ang": 1.678, "bond_order": 0.7, "charge": -0.93, "hydrogen_bonds_accepted": 0}, {"atoms": "Si2–F7", "group": "F", "length_ang": 1.72, "bond_order": 0.49, "charge": -0.65, "hydrogen_bonds_accepted": 0}, {"atoms": "Si2–O10", "group": "OH", "length_ang": 1.677, "bond_order": 0.69, "charge": -0.92, "hydrogen_bonds_accepted": 0}]}], "other_minima": [{"point": "intermediate 4", "what": "an adduct", "molecules": "Si₂H₉N₂O₂F + NH₃ + 3 H₂O", "free_energy_at_25_C_kJ_per_mol": {"ωB97M-V": -1.9, "PBE0-D3(BJ)": -2.1, "r²SCAN-D4": -7.4, "LC-ωPBE-D3(BJ)": 5.1, "ωB97M-V in C-PCM": -10.3}, "energy_without_thermal_terms_by_ωB97M-V_kJ_per_mol": -86.8, "centre": "Si2", "centre's_charge": 1.85, "centre's_neighbours": [{"atoms": "Si2–O5", "group": "O(Si), which leaves", "length_ang": 1.673, "bond_order": 0.66, "charge": -1.03, "hydrogen_bonds_accepted": 0}, {"atoms": "Si2–N1", "group": "NH₃", "length_ang": 1.981, "bond_order": 0.42, "charge": -0.77, "hydrogen_bonds_accepted": 0, "angle_from_the_leaving_atom": 87}, {"atoms": "Si2–N3", "group": "NH₂", "length_ang": 1.743, "bond_order": 0.74, "charge": -1.01, "hydrogen_bonds_accepted": 1, "angle_from_the_leaving_atom": 121}, {"atoms": "Si2–O4", "group": "OH", "length_ang": 1.658, "bond_order": 0.73, "charge": -0.91, "hydrogen_bonds_accepted": 1, "angle_from_the_leaving_atom": 117}, {"atoms": "Si2–F7", "group": "F", "length_ang": 1.72, "bond_order": 0.49, "charge": -0.64, "hydrogen_bonds_accepted": 0, "angle_from_the_leaving_atom": 93}]}], "ways_into_side_wells": [{"from": "the reactants' complex", "to": "intermediate 4", "point": "saddle 5", "what": "Between the two ends of its descents, Si2–F7 forms and H23 moves from N8 to O4.", "unstable_mode_per_cm": "162i", "that_mode_mostly_changes": ["Si2–F7"], "free_energy_at_25_C_kJ_per_mol": {"ωB97M-V": 66.8, "PBE0-D3(BJ)": 65.0, "r²SCAN-D4": 56.6, "LC-ωPBE-D3(BJ)": 70.2, "ωB97M-V in C-PCM": 68.4}, "energy_without_thermal_terms_by_ωB97M-V_kJ_per_mol": -17.1, "centre": "Si2", "centre's_charge": 1.79, "centre's_neighbours": [{"atoms": "Si2–O5", "group": "O(Si), which leaves", "length_ang": 1.656, "bond_order": 0.67, "charge": -1.02, "hydrogen_bonds_accepted": 0}, {"atoms": "Si2–N1", "group": "NH₃", "length_ang": 1.894, "bond_order": 0.48, "charge": -0.78, "hydrogen_bonds_accepted": 0, "angle_from_the_leaving_atom": 94}, {"atoms": "Si2–N3", "group": "NH₂", "length_ang": 1.709, "bond_order": 0.83, "charge": -1.05, "hydrogen_bonds_accepted": 0, "angle_from_the_leaving_atom": 118}, {"atoms": "Si2–O4", "group": "O", "length_ang": 1.589, "bond_order": 0.96, "charge": -1.08, "hydrogen_bonds_accepted": 2, "angle_from_the_leaving_atom": 115}, {"atoms": "Si2–F7", "group": "F", "length_ang": 2.379, "bond_order": 0.16, "charge": -0.68, "hydrogen_bonds_accepted": 2, "angle_from_the_leaving_atom": 80}], "other_changing_bonds": [{"atoms": "N8–H23", "length_ang": 1.077, "bond_order": 0.7}]}], "net_reaction": {"about": "That bond's reaction with the neutral reagent, between separate molecules in the continuum with no explicit water, each at 1 mol/L but for water, which is pure. Against eight measured equilibria, ωB97M-V's net reactions are 28 kJ/mol (109%) too favourable for the four in which HF replaces a borate's OH, and 6 (47%) off on average for the rest. Against the NBS tables (Wagman et al., J. Phys. Chem. Ref. Data 11, Suppl. 2, 1982), ωB97M-V in SMD hydrates a lone HF 14 kJ/mol (43%) too weakly, and a water 4 kJ/mol (16%) too strongly, which by itself makes the side with HF too high.", "smiles": "F + N[Si](N)(O)O[SiH3] >> N[Si](N)(O)F + O[SiH3]", "free_energy_at_25_C_kJ_per_mol": {"ωB97M-V": -36.8, "PBE0-D3(BJ)": -34.5, "r²SCAN-D4": -38.9, "LC-ωPBE-D3(BJ)": -34.2, "CCSD(T)": -34.3, "ωB97M-V in C-PCM": -33.5}, "energy_without_thermal_terms_by_ωB97M-V_kJ_per_mol": -30.0}, "other_saddles_or_held_points": {"about": "These are the structures' own B3LYP-D4 energies, with no thermal terms, above the reactants' complex. None is on the paths above.", "list": [{"between": ["the reactants' complex", "an adduct"], "is_a_saddle": true, "energy_kJ_per_mol": 36.6, "changing_bonds_ang": ["Si–F 2.32"]}, {"between": ["the products' complex", "an adduct"], "is_a_saddle": true, "energy_kJ_per_mol": 59.0, "changing_bonds_ang": ["Si–O 2.70"]}]}, "starts_in_the_search": 9375, "series": ["Si–OSiH₃, with OH or NH₂ on the centre, in which what changes is the number of NH₂ groups on the centre", "Si(NH₂)₂(OH)–OSiH₃ with each etchant"], "structures_ang": {"the separate cluster": ["N 0.724 0.107 1.628", "Si -0.572 0.125 0.525", "N -0.948 1.754 0.217", "O -1.983 -0.631 0.955", "O -0.111 -0.798 -0.753", "Si 1.092 -1.103 -1.828", "H 1.263 -0.742 1.788", "H 0.705 0.691 2.461", "H -1.824 2.013 -0.232", "H -0.217 2.435 0.027", "H -2.483 -0.242 1.688", "H 0.589 -2.088 -2.815", "H 2.276 -1.665 -1.131", "H 1.488 0.143 -2.530"], "the reactants' complex": ["N 0.778 0.622 1.018", "Si -0.940 0.662 0.852", "N -1.658 -0.593 1.788", "O -1.427 0.496 -0.694", "O -1.395 2.168 1.315", "Si -1.677 3.696 0.771", "F -0.987 -1.666 -1.951", "N 1.625 -1.229 -2.034", "O 1.919 -2.363 0.585", "O -0.734 -2.934 0.359", "O 1.945 1.559 -1.360", "H 1.227 -0.297 1.015", "H 1.163 1.170 1.789", "H -1.353 -0.682 2.758", "H -2.674 -0.685 1.749", "H -1.275 -0.365 -1.197", "H -0.603 4.118 -0.162", "H -2.983 3.756 0.070", "H -1.703 4.601 1.943", "H 0.586 -1.413 -2.117", "H 1.791 -0.205 -1.952", "H 1.950 -1.690 -1.161", "H 2.128 -1.605 -2.842", "H 0.974 -2.671 0.560", "H 2.444 -3.145 0.808", "H -0.860 -2.565 -0.554", "H -1.088 -2.215 0.938", "H 1.513 1.325 -0.492", "H 1.315 2.149 -1.801"], "saddle 1": ["N 0.140 -2.373 -2.155", "Si -0.188 -0.839 -1.156", "N -1.649 -0.336 -1.831", "O -0.212 -1.356 0.360", "O 1.182 -0.039 -1.487", "Si 1.977 1.406 -1.552", "F -2.212 -1.511 1.660", "N 0.933 1.540 2.479", "O -0.699 1.733 0.230", "O 2.154 -1.376 1.775", "O -3.214 0.824 1.145", "H 2.810 -1.022 1.156", "H -0.592 -3.083 -2.026", "H -1.827 -0.458 -2.826", "H -0.116 1.679 1.040", "H -3.504 1.225 1.976", "H 2.342 1.859 -0.192", "H 3.211 1.177 -2.339", "H 1.145 2.427 -2.228", "H 1.634 2.280 2.552", "H -2.136 0.478 -1.466", "H -2.881 -0.085 1.393", "H 1.441 0.652 2.413", "H -1.591 1.495 0.562", "H 0.427 1.528 3.367", "H 1.029 -2.817 -1.888", "H 1.310 -1.378 1.266", "H -1.115 -1.439 0.938", "H 0.202 -2.192 -3.166"], "intermediate 1": ["N -0.678 1.081 2.609", "Si -0.702 0.023 1.256", "N 1.287 0.374 1.073", "O -0.923 0.555 -0.314", "O -2.381 -0.383 1.467", "Si -3.714 -0.100 0.578", "F 2.637 -0.946 -1.078", "N 0.555 -2.452 -1.228", "O -0.219 -1.609 1.374", "O 2.978 1.212 -2.391", "O 0.702 2.410 -1.525", "H 2.946 1.007 -3.337", "H 0.132 1.576 2.966", "H 1.492 1.367 0.935", "H 1.741 -0.127 0.286", "H -0.272 1.174 -0.717", "H -4.893 -0.586 1.346", "H -3.701 -0.821 -0.724", "H -3.925 1.346 0.297", "H -0.116 -2.143 -1.937", "H 1.787 0.090 1.920", "H 0.762 -3.445 -1.371", "H 0.155 -2.300 -0.278", "H -0.973 -2.169 1.610", "H 1.452 -1.862 -1.275", "H 0.968 3.114 -0.915", "H 2.870 0.330 -1.919", "H 1.553 2.021 -1.858", "H -1.518 1.262 3.150"], "saddle 2": ["N 1.311 -2.074 -1.110", "Si 0.353 -0.352 -0.669", "N 1.985 0.433 -0.627", "O -0.162 -1.142 0.693", "O -0.442 -0.611 -2.109", "Si -1.461 0.298 -3.032", "F -0.285 0.255 2.803", "N 2.366 0.853 1.929", "O -0.334 1.196 -0.333", "O -3.063 -1.058 0.638", "O -2.636 1.162 2.297", "H -2.119 -1.301 0.568", "H 0.630 -2.837 -1.150", "H 1.968 1.374 -1.030", "H 2.231 0.628 0.577", "H -2.543 2.024 1.866", "H -0.787 1.528 -3.516", "H -1.839 -0.535 -4.199", "H -2.689 0.672 -2.290", "H 2.668 1.809 2.130", "H 2.775 -0.064 -1.046", "H -1.701 0.871 2.520", "H 3.043 0.219 2.362", "H -1.215 1.174 0.066", "H 1.443 0.700 2.377", "H 2.005 -2.344 -0.406", "H -3.029 -0.239 1.183", "H -0.258 -0.577 1.527", "H 1.785 -2.060 -2.018"], "intermediate 2": ["N -0.538 -0.517 2.433", "Si -0.006 0.190 0.677", "N 0.470 0.904 -1.076", "O -0.483 -1.263 0.036", "O -1.146 1.381 0.840", "Si -2.700 1.856 0.658", "F 2.331 -0.562 -2.454", "N 3.611 0.871 -0.281", "O -3.116 -2.016 0.413", "O 1.488 0.448 1.294", "O 0.384 -2.161 -2.330", "H -1.517 -0.822 2.459", "H -0.425 0.183 3.172", "H 0.794 1.873 -0.996", "H 1.211 0.373 -1.592", "H -2.166 -1.796 0.275", "H -3.197 1.497 -0.695", "H -3.564 1.207 1.676", "H -2.762 3.327 0.832", "H 4.471 0.480 0.110", "H -0.346 0.933 -1.695", "H 3.385 0.344 -1.138", "H 3.823 1.832 -0.556", "H 1.192 -1.561 -2.456", "H -3.105 -2.817 0.956", "H -0.205 -1.549 -0.879", "H 2.288 0.663 0.694", "H -0.201 -1.972 -3.078", "H 0.028 -1.327 2.702"], "saddle 3": ["N -1.804 -1.096 -0.468", "Si -0.875 0.541 0.024", "N 0.097 2.044 0.805", "O -2.275 1.070 0.805", "O -1.047 1.256 -1.474", "Si -0.171 1.337 -2.855", "F -0.741 -0.134 2.424", "N 2.781 0.219 1.365", "O 1.225 -2.364 -1.729", "O 0.532 -0.357 -0.033", "O -1.498 -2.537 2.125", "H -1.826 -1.747 0.335", "H -2.772 -0.917 -0.746", "H 0.276 1.839 1.794", "H 0.998 2.247 0.363", "H -2.191 0.806 1.740", "H -0.891 2.221 -3.803", "H 1.179 1.899 -2.596", "H -0.014 -0.007 -3.468", "H 3.380 -0.610 1.374", "H -0.460 2.902 0.771", "H 3.344 0.978 0.971", "H 1.349 -0.100 0.503", "H 0.972 -1.629 -1.117", "H 1.037 -2.014 -2.613", "H -0.714 -3.103 2.083", "H 2.606 0.463 2.343", "H -1.147 -1.609 2.312", "H -1.349 -1.597 -1.237"], "intermediate 3": ["N -1.989 -0.905 -0.537", "Si -0.985 0.655 0.100", "N 0.039 2.179 0.810", "O -2.465 1.412 0.619", "O -1.155 1.423 -1.441", "Si -0.166 1.434 -2.736", "F -0.877 -0.097 1.689", "N 2.571 -0.100 1.478", "O 0.722 -2.737 -0.871", "O 0.492 -0.132 -0.365", "O -0.056 -2.742 1.862", "H -2.049 -1.645 0.168", "H -2.947 -0.644 -0.781", "H 0.238 2.076 1.809", "H 0.939 2.312 0.341", "H -2.695 1.173 1.526", "H -0.799 2.295 -3.772", "H 1.175 2.009 -2.442", "H 0.025 0.086 -3.337", "H 3.110 -0.968 1.435", "H -0.489 3.048 0.701", "H 3.240 0.663 1.352", "H 1.223 -0.107 0.314", "H 0.656 -1.745 -0.761", "H 1.659 -2.911 -1.043", "H 0.258 -2.875 0.942", "H 2.220 -0.025 2.436", "H -0.326 -1.802 1.873", "H -1.571 -1.328 -1.370"], "saddle 4": ["N 0.408 -1.411 -0.744", "Si -0.396 0.235 -0.145", "N -1.091 1.779 0.784", "O -1.919 -0.469 -0.171", "O -0.872 -0.958 2.147", "Si -0.122 -0.476 3.485", "F 1.007 0.488 0.711", "N 0.906 0.012 -3.742", "O 0.862 3.589 -1.514", "O -0.230 1.071 -1.557", "O -0.317 -3.360 1.314", "H 1.408 -1.323 -0.951", "H -0.049 -1.758 -1.593", "H -1.930 2.139 0.320", "H -0.419 2.551 0.839", "H -2.065 -0.851 0.717", "H -0.761 -1.004 4.734", "H 1.312 -0.902 3.559", "H -0.120 1.016 3.637", "H 1.892 -0.221 -3.595", "H -1.360 1.547 1.745", "H 0.877 0.684 -4.513", "H 0.452 -0.841 -4.081", "H 1.694 3.493 -1.027", "H 0.480 2.678 -1.530", "H -0.548 -2.464 1.727", "H 0.196 0.638 -2.376", "H 0.402 -3.715 1.857", "H 0.304 -2.164 -0.039"], "the products' complex": ["N 1.338 1.452 -1.597", "Si -0.574 1.433 -1.990", "N -0.901 2.228 -0.476", "O -0.197 2.266 -3.397", "O 0.319 -1.716 1.368", "Si 0.413 -3.013 0.413", "F -2.251 1.385 -2.369", "N -1.684 0.024 1.281", "O 0.508 -1.848 4.010", "O -0.443 -0.239 -2.003", "O 1.923 0.342 1.012", "H 1.861 0.934 -2.309", "H 1.723 2.401 -1.593", "H -0.895 -0.709 1.312", "H -1.769 2.758 -0.415", "H -0.968 2.474 -3.944", "H 0.682 -4.268 1.182", "H -0.851 -3.255 -0.351", "H 1.505 -2.901 -0.603", "H -1.897 0.348 2.230", "H -0.160 2.730 0.009", "H -1.390 0.842 0.687", "H -2.531 -0.391 0.881", "H 0.455 -1.813 3.010", "H 1.305 -1.346 4.232", "H 2.835 0.033 1.112", "H -1.280 -0.698 -2.159", "H 1.352 -0.474 1.146", "H 1.571 1.022 -0.680"], "intermediate 4": ["N -1.182 1.537 -0.020", "Si 0.224 0.417 0.813", "N -1.029 -0.478 1.630", "O 0.705 0.029 -0.726", "O 0.842 1.829 1.463", "Si 2.128 2.176 2.425", "F 1.437 -0.552 1.551", "N 2.766 -1.666 -1.196", "O -2.098 -2.354 -0.159", "O -3.003 -0.257 -1.657", "O -0.637 0.205 -3.121", "H -1.877 0.999 -0.557", "H -1.696 2.090 0.673", "H -1.921 -0.026 1.828", "H -0.738 -1.017 2.444", "H -0.763 2.208 -0.670", "H 2.023 1.504 3.745", "H 3.410 1.787 1.785", "H 2.131 3.644 2.639", "H 3.661 -1.279 -0.886", "H 2.655 -2.563 -0.715", "H 2.869 -1.879 -2.192", "H 1.481 -0.612 -0.839", "H -1.650 -1.741 0.492", "H -1.375 -2.807 -0.617", "H -2.771 -1.086 -1.168", "H -3.943 -0.330 -1.881", "H -1.547 0.058 -2.789", "H -0.101 0.165 -2.294"], "saddle 5": ["N -1.341 2.182 -0.588", "Si -0.212 0.937 0.285", "N -0.116 1.781 1.768", "O 1.015 0.880 -0.724", "O -1.299 -0.306 0.153", "Si -1.229 -1.941 0.318", "F 0.861 -0.711 1.624", "N 2.816 -0.919 -0.082", "O -1.905 1.035 -3.204", "O 0.188 -1.073 4.090", "O 0.495 -0.258 -3.032", "H -1.598 1.831 -1.533", "H -2.219 2.357 -0.088", "H -0.809 2.486 2.005", "H 0.225 1.298 2.593", "H -0.888 3.093 -0.719", "H -0.024 -2.533 -0.310", "H -1.362 -2.388 1.723", "H -2.413 -2.460 -0.420", "H 2.264 -1.138 0.778", "H 2.866 -1.729 -0.705", "H 3.761 -0.600 0.149", "H 2.207 -0.133 -0.494", "H -1.077 0.488 -3.213", "H -2.628 0.394 -3.130", "H 0.846 -0.593 4.613", "H 0.460 -0.928 3.139", "H 0.404 -1.207 -2.858", "H 0.712 0.155 -2.135"]}, "run_times": ["search by a learned potential (OrbMol-v2) plus a model of solvation (29 atoms): 1,065 s on 32 vCPUs (Intel Xeon).", "convergence of saddles, with the descents to their ends, by B3LYP-D4 in C-PCM water, in PySCF, 7 runs (29 atoms): 470 to 1,020 s each on 8 vCPUs (AMD EPYC, Intel Xeon).", "relaxation of the lowest candidates by B3LYP-D4 in C-PCM water, in PySCF, 7 runs (29 atoms): 49 to 1,248 s each on 8 vCPUs (AMD EPYC, Intel Xeon).", "vibrations by B3LYP-D4 in C-PCM water, in PySCF, 12 runs (14 to 29 atoms): 98 to 2,168 s each on 16 vCPUs (AMD EPYC, Intel Xeon).", "def2-TZVPD single points in PySCF, in four functionals in SMD water, and in ωB97M-V also in C-PCM and a vacuum, 18 runs (2 to 29 atoms): 11 to 1,317 s each on 4 vCPUs (AMD EPYC, Intel Xeon).", "search by a learned potential (OrbMol-v2) plus a model of solvation, 3 runs (14 to 15 atoms): 141 to 397 s each on 16 vCPUs (AMD EPYC).", "relaxation of the lowest candidates by B3LYP-D4 in C-PCM water, in PySCF, 9 runs (2 to 15 atoms): 12 to 224 s each on 4 vCPUs (AMD EPYC, Intel Xeon).", "vibrations by B3LYP-D4 in C-PCM water, in PySCF, 4 runs (2 to 15 atoms): 7 to 250 s each on 4 vCPUs (AMD EPYC).", "search by a learned potential (OrbMol-v2) plus a model of solvation, 3 runs (2 to 10 atoms): 11 to 41 s each on 4 vCPUs (AMD EPYC)."]}